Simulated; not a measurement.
{"formula": "MgZnSe2", "space_group": "I-42d", "property": "electronic permittivity and Born charges", "method": {"name": "HSE06 perturbation theory, with the ions held, on the structure from r²SCAN+rVV10", "program": "dft", "known_error": "In our tests of HSE06 on 19 crystals without moments, the electronic permittivity was typically 2% from the measured one, and at worst 35% too low."}, "notes": ["The indices and the reflectance, at normal incidence, hold well below the gap and above the vibrations, and the polarisability is by Clausius and Mossotti's relation. A single permittivity is a mean over directions, and the single index and the reflectance follow from the mean electronic permittivity. The principal indices are listed lowest first, and the birefringence is their spread.", "Tensors have x along a and y in the plane of a and b, and a Born tensor is that of the atom at its site's listed position, with a row for each direction of the field.", "The structure's stability wasn't tested in HSE06.", "The remaining notes are on the crystal's structure and ground state.", "The gap in r²SCAN+rVV10 is typically 20 to 30% too narrow, by our tests."], "values": {"electronic_permittivity": 5.05, "refractive_index": 2.25, "principal_refractive_indices": [2.242, 2.242, 2.255], "birefringence": 0.013, "reflectance_below_the_gap": 0.147, "electronic_polarisability_Å3_per_formula_unit": 13.3, "electronic_permittivity_tensor": [[5.03, 0, 0], [0, 5.03, 0], [0, 0, 5.09]], "born_charges_e": [{"site": "Mg", "mean": 1.88, "tensor": [[1.94, 0.11, 0], [-0.11, 1.94, 0], [0, 0, 1.77]]}, {"site": "Zn", "mean": 2.04, "tensor": [[1.99, -0.13, 0], [0.13, 1.99, 0], [0, 0, 2.15]]}, {"site": "Se", "mean": -1.96, "tensor": [[-1.96, 0, 0], [0, -1.96, 0.17], [0, 0.13, -1.96]]}]}, "structure": {"cell": {"a": 5.8, "c": 11.514}, "sites": [["Mg", "4a", 0, 0, 0], ["Zn", "4b", 0, 0, 0.5], ["Se", "8d", 0.2657, 0.25, 0.125]], "relaxed_in": "r²SCAN+rVV10", "starting_structure": "a calculated one from the Alexandria database"}, "ground_state": {"method": "r²SCAN+rVV10", "program": "dft", "energy_above_hull_meV_per_atom": 25, "magnetic_order": "none"}, "run_times": {"this_property": ["HSE06 single point (8 atoms, 3×3×3 k-mesh): 14 s on 16 vCPUs (AMD EPYC).", "HSE06 DFPT permittivity and Born charges with their ground state (8 atoms, 3×3×3 k-mesh, 4×4×4 k-mesh for the field's response in a reduced basis, 2×2×2 k-mesh for the exact exchange in that response): 4.9 min on 32 vCPUs (AMD EPYC).", "Together these used 2.7 vCPU-hours."]}}